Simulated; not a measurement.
{"formula": "Ca11Mn2N10", "space_group": "Cm", "property": "band gap and magnetic moments under pressure", "method": {"name": "r²SCAN, from cells of slightly less and more volume with the shape and atoms relaxed, at 0 K", "program": "dft", "known_error": "In our tests of r²SCAN on nine mostly stiff crystals without moments, the gap's dE/d ln V was on average 1.0 eV from the measured one and its dE/dP 7 meV per GPa, though a soft crystal's error per GPa can be many times that, and those tests say nothing of a magnet's slopes."}, "notes": ["The remaining notes are on the crystal's structure and ground state.", "r²SCAN can choose the wrong magnetic order, or give one to a crystal that really has none."], "caution": "Some of these results are doubtful; see the notes after them.", "values": {"gap_slope_with_pressure_meV_per_GPa": -10.6, "gap_slope_with_log_volume_eV": 0.64, "least_direct_gap_slope_with_log_volume_eV": 0.64, "log_moment_slope_with_log_volume": 0.16, "hydrostatic_bulk_modulus_GPa": 60.0}, "structure": {"cell": {"a": 6.327, "b": 10.416, "c": 12.293, "beta": 93.53}, "sites": [["Ca", "2a", 0, 0, 0], ["Ca", "2a", 0.2025, 0, 0.3627], ["Ca", "2a", 0.4202, 0, 0.6184], ["Ca", "4b", 0.017, 0.1951, 0.6103], ["Ca", "4b", 0.1007, 0.3066, 0.3794], ["Ca", "4b", 0.4097, 0.2154, 0.8655], ["Ca", "4b", 0.4544, 0.1965, 0.1186], ["Mn", "2a", 0.7884, 0, 0.2407], ["Mn", "2a", 0.8301, 0, 0.7476], ["N", "2a", 0.0878, 0, 0.7282], ["N", "2a", 0.5148, 0, 0.2555], ["N", "4b", 0.1637, 0.1965, 0.9957], ["N", "4b", 0.1873, 0.3577, 0.7296], ["N", "4b", 0.3073, 0.166, 0.494], ["N", "4b", 0.4088, 0.3575, 0.2641]], "relaxed_in": "r²SCAN", "starting_structure": "a calculated one from the Alexandria database"}, "ground_state": {"method": "r²SCAN", "program": "dft", "energy_above_hull_meV_per_atom": 79, "band_gap_eV": 0.4, "magnetic_order": "ferromagnetic", "kind_of_order_is_decided_in_this_method": false}, "notes_on_the_results": {"notes": ["With 1% less and more volume (steps of 0.01 in ln V), and the shape and atoms relaxed, in the same magnetic order, the pressure changes by +0.61 and −0.59 GPa, which is a bulk modulus of 60.0 GPa. Each 1% of volume changes a by 0.34%, b by 0.37% and c by 0.27%, and the angles too.", "The r²SCAN gap changes by −8 meV when squeezed and by +5 meV when stretched, so dE/d ln V is 0.64 eV and dE/dP is −10.6 meV per GPa.", "The gap stays direct, so the least direct gap has nearly the same slope.", "The integral of the spin density's size, which is 0.13 μB per atom, changes by −0.15% when squeezed and by +0.17% when stretched, so d ln m/d ln V is 0.16. The net moment doesn't change.", "A slope of under 1 eV in the volume is within the method's error, so even its sign is unsure.", "The remaining notes are on the crystal's structure and ground state.", "The magnetic order is undecided, since the lowest states are too close to rank with confidence.", "Without a U, the gap in r²SCAN of a compound with moments on an open d shell can be several times too narrow."]}, "run_times": {"this_property": ["r²SCAN relaxation in a fixed cell, 7 runs (23 atoms, 108 k-points, spin-polarised): from 85 s (4 steps) to 2.4 min (7 steps) on 16 vCPUs (AMD EPYC), summing to 14 min.", "r²SCAN single point with band energies, 3 runs (23 atoms, 108 k-points, bands at 33 k-points, spin-polarised): 47 to 53 s each on 16 vCPUs (AMD EPYC), summing to 2.5 min.", "Together these used 4.3 vCPU-hours."]}}